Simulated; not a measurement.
{"series": "on several surfaces: first WCl₅ binds at X–H and loses Cl as HCl; then the grafted group loses Cl as HCl to another X–H; and in this step the grafted group loses Cl as HCl to another X–H", "what_changes": "the surface", "about": "These values are gathered from the members' own records, and the series may have further members that aren't given here. A pair of members is compared in the methods that have both. The methods disagree on it if two put it in opposite orders, each by more than any stated margin, and it's otherwise too close to tell if one is within that margin. Signs are counted likewise. A percentage is null where the mean size is within the margin. Agreement between methods doesn't show that they're right.", "quantities": [{"quantity": "the largest rise on the whole way from the reactants to the products, any desorption included, in eV", "methods_and_checks": [{"for": ["amorphous SiO₂ with 4.1 OH per nm²"], "about": "Plane-wave PAW DFT on slabs in the DFT code, with no zero-point terms. A learned potential proposed the structures, r²SCAN+rVV10 converged them, and any other method is a single point on those. This sort of step missed our check against measurements. Against 4 measured apparent activation energies, of silanes with silica's OH and of water with Al–CH₃, with zero-point terms added, r²SCAN+rVV10 was off by 0.27 eV on average (31% of their mean size), and too low in 2. On the same structures the error was 0.26 eV (30%) in HSE06-D3(BJ), 0.28 eV (33%) in rev-vdW-DF2, 0.48 eV (56%) in RPBE. Of 5 differences over 0.3 eV between those cases, r²SCAN+rVV10 had the right sign in 3, and was off by 0.45 eV (55%) on average. One reference was measured in supercritical CO₂, and one is our slope through two measured rates. No barrier of a metal precursor, or on a nitride, was checked. As a rough test of energies, one molecule's ligand exchanges in r²SCAN+rVV10 released this share of a whole cycle's measured heat, which includes the film's condensation: 72% for Al₂O₃. RPBE has no dispersion term, so can put a state that dispersion binds, as it does a large adsorbed molecule, far too high. The methods' agreement is therefore also counted without it. A value “on a cluster” is a hybrid's on the slab, corrected to the named method on a cluster that is cut from it, and so isn't independent of that hybrid's."}, {"for": ["hydroxylated α-Al₂O₃(0001), with 15.3 bridging OH per nm²"], "about": "Plane-wave PAW DFT on slabs in the DFT code, with no zero-point terms. A learned potential proposed the structures, r²SCAN+rVV10 converged them, and any other method is a single point on those. This sort of step missed our check against measurements. Against 4 measured apparent activation energies, of silanes with silica's OH and of water with Al–CH₃, with zero-point terms added, r²SCAN+rVV10 was off by 0.27 eV on average (31% of their mean size), and too low in 2. On the same structures the error was 0.26 eV (30%) in HSE06-D3(BJ), 0.28 eV (33%) in rev-vdW-DF2, 0.48 eV (56%) in RPBE. Of 5 differences over 0.3 eV between those cases, r²SCAN+rVV10 had the right sign in 3, and was off by 0.45 eV (55%) on average. One reference was measured in supercritical CO₂, and one is our slope through two measured rates. No barrier of a metal precursor, or on a nitride, was checked. As a rough test of energies, one molecule's ligand exchanges in r²SCAN+rVV10 released this share of a whole cycle's measured heat, which includes the film's condensation: 72% for Al₂O₃. RPBE has no dispersion term, so can put a state that dispersion binds, as it does a large adsorbed molecule, far too high. The methods' agreement is therefore also counted without it."}], "members": [{"member": "amorphous SiO₂ with 4.1 OH per nm²", "note": "Its own record lists a doubt. Its step draws two distant sites together, and its energies may be far lower at a closer pair. Its first exchange was kept to paired silanols, and so may be at another site than that exchange's own record has. It lies at whichever site of one amorphous patch its own search chose, so a difference from another member can be that of their sites.", "r²SCAN+rVV10": 1.21, "HSE06-D3(BJ)": 1.32, "rev-vdW-DF2": 1.17, "RPBE": 1.38, "ωB97M-V on a cluster": 1.34}, {"member": "hydroxylated α-Al₂O₃(0001), with 15.3 bridging OH per nm²", "note": "No saddle was found. Its own record lists a doubt. Its path starts with a bond already parted, so its barrier may be only a later part's.", "r²SCAN+rVV10": 1.2, "HSE06-D3(BJ)": 1.14, "rev-vdW-DF2": 1.09, "RPBE": 0.58}], "agreement": {"margin": 0.03, "all methods but RPBE and ωB97M-V on a cluster": {"on_each_member's_sign": {"agree": 2, "disagree": 0}, "on_each_pair's_order": {"agree": 0, "disagree": 0, "too_close_to_tell": 1}}, "all methods": {"on_each_member's_sign": {"agree": 2, "disagree": 0}, "on_each_pair's_order": {"agree": 0, "disagree": 0, "too_close_to_tell": 1}}, "HSE06-D3(BJ) against r²SCAN+rVV10": {"on_each_member's_sign": {"agree": 2, "disagree": 0}, "on_each_pair's_order": {"agree": 0, "disagree": 0, "too_close_to_tell": 1}, "mean_difference": 0.025, "mean_absolute_difference_as_percent_of_the_mean_size": 7.1, "mean_absolute_difference_in_changes_between_members_as_percent_of_their_mean_size": null}, "rev-vdW-DF2 against r²SCAN+rVV10": {"on_each_member's_sign": {"agree": 2, "disagree": 0}, "on_each_pair's_order": {"agree": 0, "disagree": 0, "too_close_to_tell": 1}, "mean_difference": -0.075, "mean_absolute_difference_as_percent_of_the_mean_size": 6.2, "mean_absolute_difference_in_changes_between_members_as_percent_of_their_mean_size": null}, "RPBE against r²SCAN+rVV10": {"on_each_member's_sign": {"agree": 2, "disagree": 0}, "on_each_pair's_order": {"agree": 0, "disagree": 0, "too_close_to_tell": 1}, "mean_difference": -0.225, "mean_absolute_difference_as_percent_of_the_mean_size": 32.8, "mean_absolute_difference_in_changes_between_members_as_percent_of_their_mean_size": null}}}, {"quantity": "the reaction energy, in eV", "methods_and_checks": [{"for": ["amorphous SiO₂ with 4.1 OH per nm²"], "about": "Plane-wave PAW DFT on slabs in the DFT code, with no zero-point terms. A learned potential proposed the structures, r²SCAN+rVV10 converged them, and any other method is a single point on those. This sort of step missed our check against measurements. Against 4 measured apparent activation energies, of silanes with silica's OH and of water with Al–CH₃, with zero-point terms added, r²SCAN+rVV10 was off by 0.27 eV on average (31% of their mean size), and too low in 2. On the same structures the error was 0.26 eV (30%) in HSE06-D3(BJ), 0.28 eV (33%) in rev-vdW-DF2, 0.48 eV (56%) in RPBE. Of 5 differences over 0.3 eV between those cases, r²SCAN+rVV10 had the right sign in 3, and was off by 0.45 eV (55%) on average. One reference was measured in supercritical CO₂, and one is our slope through two measured rates. No barrier of a metal precursor, or on a nitride, was checked. As a rough test of energies, one molecule's ligand exchanges in r²SCAN+rVV10 released this share of a whole cycle's measured heat, which includes the film's condensation: 72% for Al₂O₃. RPBE has no dispersion term, so can put a state that dispersion binds, as it does a large adsorbed molecule, far too high. The methods' agreement is therefore also counted without it. A value “on a cluster” is a hybrid's on the slab, corrected to the named method on a cluster that is cut from it, and so isn't independent of that hybrid's."}, {"for": ["hydroxylated α-Al₂O₃(0001), with 15.3 bridging OH per nm²"], "about": "Plane-wave PAW DFT on slabs in the DFT code, with no zero-point terms. A learned potential proposed the structures, r²SCAN+rVV10 converged them, and any other method is a single point on those. This sort of step missed our check against measurements. Against 4 measured apparent activation energies, of silanes with silica's OH and of water with Al–CH₃, with zero-point terms added, r²SCAN+rVV10 was off by 0.27 eV on average (31% of their mean size), and too low in 2. On the same structures the error was 0.26 eV (30%) in HSE06-D3(BJ), 0.28 eV (33%) in rev-vdW-DF2, 0.48 eV (56%) in RPBE. Of 5 differences over 0.3 eV between those cases, r²SCAN+rVV10 had the right sign in 3, and was off by 0.45 eV (55%) on average. One reference was measured in supercritical CO₂, and one is our slope through two measured rates. No barrier of a metal precursor, or on a nitride, was checked. As a rough test of energies, one molecule's ligand exchanges in r²SCAN+rVV10 released this share of a whole cycle's measured heat, which includes the film's condensation: 72% for Al₂O₃. RPBE has no dispersion term, so can put a state that dispersion binds, as it does a large adsorbed molecule, far too high. The methods' agreement is therefore also counted without it."}], "members": [{"member": "amorphous SiO₂ with 4.1 OH per nm²", "note": "Its own record lists a doubt. Its step draws two distant sites together, and its energies may be far lower at a closer pair. Its first exchange was kept to paired silanols, and so may be at another site than that exchange's own record has. It lies at whichever site of one amorphous patch its own search chose, so a difference from another member can be that of their sites.", "r²SCAN+rVV10": 1.03, "HSE06-D3(BJ)": 1.02, "rev-vdW-DF2": 0.89, "RPBE": 0.76}, {"member": "hydroxylated α-Al₂O₃(0001), with 15.3 bridging OH per nm²", "note": "Its own record lists a doubt. Its path starts with a bond already parted, so its barrier may be only a later part's.", "r²SCAN+rVV10": 1.13, "HSE06-D3(BJ)": 1.08, "rev-vdW-DF2": 1.01, "RPBE": 0.46}], "agreement": {"margin": 0.03, "all methods but RPBE": {"on_each_member's_sign": {"agree": 2, "disagree": 0}, "on_each_pair's_order": {"agree": 1, "disagree": 0}}, "all methods": {"on_each_member's_sign": {"agree": 2, "disagree": 0}, "on_each_pair's_order": {"agree": 0, "disagree": 1}}, "HSE06-D3(BJ) against r²SCAN+rVV10": {"on_each_member's_sign": {"agree": 2, "disagree": 0}, "on_each_pair's_order": {"agree": 1, "disagree": 0}, "mean_difference": -0.03, "mean_absolute_difference_as_percent_of_the_mean_size": 2.8, "mean_absolute_difference_in_changes_between_members_as_percent_of_their_mean_size": 40.0}, "rev-vdW-DF2 against r²SCAN+rVV10": {"on_each_member's_sign": {"agree": 2, "disagree": 0}, "on_each_pair's_order": {"agree": 1, "disagree": 0}, "mean_difference": -0.13, "mean_absolute_difference_as_percent_of_the_mean_size": 12.0, "mean_absolute_difference_in_changes_between_members_as_percent_of_their_mean_size": 20.0}, "RPBE against r²SCAN+rVV10": {"on_each_member's_sign": {"agree": 2, "disagree": 0}, "on_each_pair's_order": {"agree": 0, "disagree": 1}, "mean_difference": -0.47, "mean_absolute_difference_as_percent_of_the_mean_size": 43.5, "mean_absolute_difference_in_changes_between_members_as_percent_of_their_mean_size": 400.0}}}]}